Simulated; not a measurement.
{"formula": "Cs3U2SCl10", "space_group": "I4/mmm", "property": "band gap", "method": {"name": "HSE06, without phonons or spin–orbit coupling", "program": "dft", "known_error": "We have no test on such magnets, and in our tests on four magnetic dioxides of actinides HSE06 missed the measured gap by 0.3 eV on average."}, "notes": ["Spin–orbit coupling, which is left out, splits a partly filled f shell, and may change this gap markedly.", "Coordinates of k are in the reciprocal axes of the conventional cell.", "The remaining notes are on the crystal's structure and ground state.", "The ground state's moments on uranium are the spins alone, without the orbital moments that spin–orbit coupling brings. The real moments on uranium, and their order, may be quite different, or they may vanish.", "r²SCAN+U can choose the wrong magnetic order, or give one to a crystal that really has none."], "caution": "Some of these results are doubtful; see the notes after them.", "values": {"band_gap_eV": 1.14, "gap_type": "direct", "valence_top_at": "zone-boundary point k = (0, 0, 1)", "conduction_bottom_at": "zone-boundary point k = (0, 0, 1)", "least_direct_gap_eV": 1.14, "band_gap_with_spin_orbit_eV": null, "sizes_of_the_largest_moments_within_atomic_spheres_μB": {"U": 1.53, "S": 0.14}}, "structure": {"cell": {"a": 7.453, "c": 21.241}, "sites": [["Cs", "2a", 0, 0, 0], ["Cs", "4d", 0, 0.5, 0.25], ["U", "4e", 0, 0, 0.3798], ["S", "2b", 0, 0, 0.5], ["Cl", "4e", 0, 0, 0.2561], ["Cl", "16m", 0.2462, 0.2462, 0.3741]], "relaxed_in": "r²SCAN+U (U = 1 eV on uranium)", "starting_structure": "a calculated one, made by putting other elements into a structure from the Materials Project or the Crystallography Open Database and relaxing it with the learned potential PET-OMat"}, "ground_state": {"method": "r²SCAN+U", "program": "dft", "energy_above_hull_meV_per_atom": 60, "band_gap_eV": 0.81, "band_gap_with_spin_orbit_eV": 0.75, "magnetic_order": "ferromagnetic", "kind_of_order_is_decided_in_this_method": false}, "notes_on_the_results": {"notes": ["Both edges belong to the majority spin.", "HSE06's state is the lower of two that were found with the d or f orbitals filled differently, by 35 meV per atom.", "HSE06 with spin–orbit coupling isn't set up here for magnets. The change that the coupling makes in r²SCAN+U would leave a gap of 1.08 eV, but what it does to this partly filled shell there needn't hold in HSE06.", "The remaining notes are on the crystal's structure and ground state.", "The magnetic order is undecided, since the lowest states are too close to rank with confidence."]}, "run_times": {"this_property": ["HSE06 single point with band energies (16 atoms, 16 k-points, bands at 2 k-points, spin-polarised): 2.8 min on 16 vCPUs (AMD EPYC).", "HSE06 single point with band energies (16 atoms, 16 k-points, bands at 2 k-points, spin-polarised): 2.8 min on 32 vCPUs (Intel Xeon).", "PBEsol+U single point, 6 runs (16 atoms, 9 k-points, spin-polarised): 17 to 49 s each on 4 vCPUs (Intel Xeon), summing to 3.3 min.", "PBEsol+U search for the lowest filling of the orbitals (16 atoms, 9 k-points, spin-polarised, light settings): 7.5 min on 4 vCPUs (Intel Xeon).", "Together these used 3.0 vCPU-hours."]}}